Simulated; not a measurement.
{"formula": "Cu2CdSiTe4", "space_group": "I-42m", "property": "thermal expansion", "method": {"name": "the quasi-harmonic approximation to first order (Grüneisen's relation), by finite displacements in r²SCAN+rVV10", "program": "The DFT code for the forces and stresses, with our own scripts for the phonons and their sums", "known_error": "In our test of r²SCAN on 31 insulators without moments, mostly simple and all bonded in three dimensions, the mean coefficient near 300 K was typically 9% from the measured one, and nine in ten were within 20%, while the seven whose axes were compared, all uniaxial, were typically 1 × 10⁻⁶/K off along an axis and 4 at worst, which a crystal that expands more may exceed."}, "notes": ["The phonons are frozen waves at 3 special wavevectors, in supercells of up to 32 atoms, with the crystal pulled and pushed by up to 0.8%.", "The modes and the stiffness are kept as at 0 K, so above 300 K a real crystal's coefficient usually rises further than these do.", "The full quasi-harmonic approximation, which lets the crystal soften as it swells, tends to overshoot in insulators. Here the full approximation takes each frequency as a straight line in the strain. In our test on seven cubic crystals, a fifth to a third of its rise over the first-order value came from that simplification.", "The listed modes are at the volume of 0 K, and their Grüneisen parameters are for pressure from all sides. A single mode's is less sure than a group's, above all at a low frequency.", "Left out are defects, melting and other changes of phase, and any anharmonicity beyond the modes' shift with strain.", "A mean coefficient is over the directions, and at one temperature unless a range is named. The bulk moduli are Reuss's bound. Those at 0 and 300 K are the static lattice's at those temperatures' volumes, so they have only the softening that comes from swelling. The modes are grouped by frequency, and their Grüneisen parameters are weighted by heat capacity. Those, the thermal pressures and any compliances are at the volume of 0 K with zero-point motion, and the mean coefficient is the thermal pressure over three times the modulus there.", "Wavevectors q are in the reciprocal axes of the conventional cell.", "The values leave out spin–orbit coupling.", "The remaining notes are on the crystal's structure and ground state.", "r²SCAN+rVV10 puts Cu's and Ag's filled d levels too high, so such a compound's gap is typically 0.6 to 1.1 eV too narrow, and can close.", "With spin–orbit coupling a gap in r²SCAN+rVV10 is usually too narrow, so it needn't be nearer the real one than the gap without."], "caution": "Some of these results are doubtful; see the notes after them.", "structure": {"cell": {"a": 6.116, "c": 11.785}, "sites": [["Cu", "4d", 0, 0.5, 0.25], ["Cd", "2a", 0, 0, 0], ["Si", "2b", 0, 0, 0.5], ["Te", "8i", 0.2299, 0.2299, 0.3652]], "relaxed_in": "r²SCAN+rVV10", "starting_structure": "a calculated one from the Materials Project"}, "values": {"mean_linear_expansion_at_300_K_1e-6_per_K": 8.6, "expansion_by_axis_at_300_K_1e-6_per_K": {"a": 9.1, "b": 9.1, "c": 7.6}, "thermal_pressure_by_axis_at_300_K_MPa_per_K": {"a": 1.5, "b": 1.5, "c": 1.4}, "compliances_at_0_K_per_TPa": {"S11 + S12": 15.5, "S13": -9.79, "S33": 26.1}, "mean_linear_expansion_by_temperature_1e-6_per_K": {"100 K": null, "200 K": 7.9, "300 K": 8.6, "400 K": 8.9, "500 K": 9.1, "700 K": 9.2, "1000 K": 9.2, "1300 K": 9.3}, "mean_linear_expansion_from_300_to_1000_K_1e-6_per_K": 9.1, "fully_quasi_harmonic_expansion_at_300_K_1e-6_per_K": 9.1, "mean_gruneisen_parameter_at_300_K": 1.01, "mean_frequency_by_third_of_the_modes_cm-1": {"lowest": 54, "middle": 133, "highest": 233}, "gruneisen_parameter_by_third_of_the_modes": {"lowest": -0.5, "middle": 1.6, "highest": 2.0}, "part_of_mean_expansion_by_third_of_the_modes_1e-6_per_K": {"lowest": -1.4, "middle": 4.7, "highest": 5.3}, "thermal_pressure_at_300_K_MPa_per_K": 1.4, "zero_point_swelling_percent_of_volume": 0.39, "volume_at_300_K_Å3_per_atom": 27.8, "density_at_300_K_g_per_cm3": 5.81, "static_bulk_modulus_GPa": 57, "bulk_modulus_at_0_K_GPa": 56, "bulk_modulus_at_300_K_GPa": 55, "heat_capacity_at_constant_pressure_at_300_K_J_per_K_mol_atoms": 23.9, "specific_heat_at_300_K_J_per_g_K": 0.246, "calculated_wavevectors": [{"at": "q = (1/4, 1/4, 1/2)", "percent_of_zone": 50.0, "modes_as_cm-1_and_gruneisen_parameter": [[33, -1.0], [33, -0.8], [43, -1.5], [49, -0.8], [55, -0.9], [67, 0.1], [72, 0.1], [78, 0.2], [94, 1.2], [119, 1.5], [122, 1.7], [129, 1.5], [143, 1.9], [148, 2.0], [154, 1.8], [157, 1.8], [161, 2.4], [163, 2.3], [174, 2.45], [174, 2.51], [176, 2.5], [328, 1.18], [332, 1.16], [353, 1.25]]}, {"at": "q = (1/4, 1/4, 0)", "percent_of_zone": 25.0, "modes_as_cm-1_and_gruneisen_parameter": [[28, -0.6], [40, 0.1], [43, -1.8], [48, -1.0], [59, -0.5], [70, 1.0], [71, 0.1], [71, 0.6], [84, 0.2], [120, 1.4], [123, 1.6], [137, 1.7], [144, 2.0], [145, 1.9], [153, 1.7], [157, 1.9], [159, 2.4], [164, 2.2], [174, 2.56], [175, 2.43], [177, 2.45], [328, 1.18], [328, 1.17], [351, 1.26]]}, {"at": "q = (1/4, 1/4, 1)", "percent_of_zone": 25.0, "modes_as_cm-1_and_gruneisen_parameter": [[39, -1.5], [41, -1.0], [44, -0.4], [52, 0.0], [56, -0.7], [63, -0.4], [70, 0.0], [71, -0.1], [110, 1.5], [112, 1.2], [121, 1.8], [123, 1.5], [142, 1.9], [151, 1.6], [151, 2.2], [158, 1.8], [163, 2.3], [164, 2.4], [174, 2.48], [174, 2.45], [176, 2.54], [328, 1.18], [336, 1.14], [354, 1.26]]}]}, "measured": ["Measured: density 5.86 g/cm³ (stannite, 300 K, X-ray).", "Measured: density 5.8811 g/cm³ (tetragonal, calculated from X-ray cell)."], "ground_state": {"method": "r²SCAN+rVV10", "program": "dft", "energy_above_hull_meV_per_atom": 8, "magnetic_order": "none"}, "notes_on_the_results": {"notes": ["As a check, a set that samples the zone more coarsely (2 special wavevectors, in supercells of up to 32 atoms) gives a mean coefficient of 8.6 × 10⁻⁶/K and a mean Grüneisen parameter of 1.01, both at 300 K. Along an axis the two sets' coefficients differ by up to 0.1 × 10⁻⁶/K. Both sets were chosen by the learned potentials PET-OMAD and PET-MAD, which give 8.4 and 7.3 × 10⁻⁶/K for the mean coefficient at 300 K, on structures that the potentials relaxed and DFT didn't.", "At 100 K these wavevectors give a mean coefficient of 5.2 × 10⁻⁶/K, which may be far off and isn't counted as a result, since they stand poorly for the lowest modes.", "In the coarser set of wavevectors, the Grüneisen parameters of the groups of modes differ by up to 0.06, and their mean frequencies by up to 1%.", "Modes with a negative Grüneisen parameter cancel 16% of what the rest adds to the mean coefficient. In the coarser set that share is 17%.", "In DFT the crystal has no imaginary mode at the wavevectors that were calculated for these numbers, near the volume that zero-point motion gives it. It is stable throughout the zone in the learned potentials PET-OMAD, PET-MAD and PET-OMat, on structures that the potentials relaxed and DFT didn't.", "A separate calculation of its harmonic spectrum, by frozen waves, found no imaginary mode at its own wavevectors."]}, "run_times": {"this_property": ["The learned potential PET-OMAD, relaxation, and quasi-harmonic phonons in supercells (8-atom unit cell): 88 s on 4 vCPUs (Intel Xeon).", "The learned potential PET-MAD, relaxation, and quasi-harmonic phonons in supercells (8-atom unit cell): 2.2 min on 4 vCPUs (Intel Xeon).", "The learned potential PET-OMat, relaxation, and quasi-harmonic phonons in supercells (8-atom unit cell): 90 s on 4 vCPUs (AMD EPYC).", "r²SCAN+rVV10 single point, 14 runs (8 atoms, 245 k-points): 19 to 29 s each on 4 vCPUs (AMD EPYC), summing to 5.8 min.", "r²SCAN+rVV10 single point, 112 runs (32 atoms, 72 k-points): 73 s to 2.4 min each on 16 vCPUs (AMD EPYC), summing to 3.2 h.", "Together these used 51 vCPU-hours."]}}